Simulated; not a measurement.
{"formula": "Rb6IBr2Cl3", "space_group": "C2/m", "property": "relaxed structure and formation energy", "method": {"name": "r²SCAN+rVV10", "program": "dft"}, "notes": ["A learned potential took the relaxation's first steps, and DFT finished it. No distortion of lower symmetry was looked for, except any that an order of spins or orbitals brings, so the crystal may be unstable against one.", "The values with spin–orbit coupling rest on a further run, with no atom moved. All the others leave it out.", "The hull is built from a list of measured and predicted phases of these elements, in the same method. Most of those were relaxed by a learned potential and then loosely by DFT, which in a few left the potential's cell as it was.", "A label such as Rb1 counts that element's sites, in the structure's order.", "The formation energy is relative to bcc Rb, solid I₂, solid Br₂ and Cl₂ molecules.", "Our list of phases has no other structure of this formula, so none was compared.", "The gap of a halide in r²SCAN+rVV10 is typically 25 to 35% too narrow, by our tests.", "With spin–orbit coupling a gap in r²SCAN+rVV10 is usually too narrow, so it needn't be nearer the real one than the gap without."], "values": {"formation_energy_eV_per_atom": -2.074, "energy_above_hull_meV_per_atom": 14, "cohesive_energy_eV_per_atom": 3.18, "band_gap_eV": 4.41, "gap_is_direct": true, "least_direct_gap_eV": 4.41, "density_g_per_cm3": 3.23, "volume_Å3_per_atom": 38.85, "magnetic_order": "none", "formation_energy_with_spin_orbit_eV_per_atom": -2.07, "band_gap_with_spin_orbit_eV": 4.22, "least_direct_gap_with_spin_orbit_eV": 4.22, "dimensions_of_bonding": 3, "is_polar": false, "nearest_neighbours_Å": {"Rb–Cl": 3.24, "Rb–Br": 3.42, "Rb–I": 3.54}, "neighbours": {"Rb1": "3 Cl (2 at 3.33 and 1 at 3.34 Å) and 3 Br (1 at 3.42 and 2 at 3.43 Å) [RbCl₃Br₃ octahedron]", "Rb2": "3 Cl (1 at 3.26 and 2 at 3.35 Å), 2 Br at 3.45 Å and 1 I at 3.54 Å [RbCl₃Br₂I octahedron, angles 87 to 94°]", "Rb3": "3 Cl (2 at 3.24 and 1 at 3.32 Å), 1 Br at 3.45 Å and 2 I at 3.54 Å [RbCl₃BrI₂ octahedron, angles 85 to 95°]", "I": "6 Rb at 3.54 Å", "Br": "6 Rb (1 at 3.42, 2 at 3.43 and 3 at 3.45 Å)", "Cl1": "6 Rb (4 at 3.24 and 2 at 3.34 Å)", "Cl2": "6 Rb at 3.26 to 3.35 Å"}, "lowest_mixture_of_other_formulas": [{"formula": "RbCl", "space_group": "Pm-3m", "share_of_atoms": 0.5, "formation_energy_eV_per_atom": -2.282, "structure_is_from": "the Materials Project"}, {"formula": "RbBr", "space_group": "Pm-3m", "share_of_atoms": 0.333, "formation_energy_eV_per_atom": -1.985, "structure_is_from": "the Materials Project"}, {"formula": "RbI", "space_group": "Fm-3m", "share_of_atoms": 0.167, "formation_energy_eV_per_atom": -1.71, "structure_is_from": "the Materials Project"}], "energy_above_that_mixture_meV_per_atom": 14}, "structure": {"cell": {"a": 20.884, "b": 4.787, "c": 9.59, "beta": 103.4}, "sites": [["Rb", "4i", 0.1643, 0, 0.5891], ["Rb", "4i", 0.1741, 0, 0.0794], ["Rb", "4i", 0.4977, 0, 0.2704], ["I", "2a", 0, 0, 0], ["Br", "4i", 0.3326, 0, 0.6656], ["Cl", "2c", 0, 0, 0.5], ["Cl", "4i", 0.3346, 0, 0.1691]], "relaxed_in": "r²SCAN+rVV10", "before_relaxation": {"source": "a calculated one from the Alexandria database", "space_group": "C2/m", "cell": {"a": 21.433, "b": 4.864, "c": 9.899, "beta": 103.49}, "sites": [["Rb", "4i", 0.1654, 0, 0.5883], ["Rb", "4i", 0.1737, 0, 0.0801], ["Rb", "4i", 0.4977, 0, 0.2707], ["I", "2a", 0, 0, 0], ["Br", "4i", 0.3328, 0, 0.6655], ["Cl", "2c", 0, 0, 0.5], ["Cl", "4i", 0.3338, 0, 0.1696]]}}, "notes_on_the_results": {"notes": ["The RbCl in the mixture lies 5 meV per atom below its usual form, which is in space group Fm-3m (COD 9009736).", "The RbBr in the mixture lies 3 meV per atom below its usual form, which is in space group Fm-3m (COD 9009737).", "No moments survive from a start with parallel spins.", "The band gap is direct, at Γ."], "on_the_method": {"known_error": "On compounds with a large volume per atom in our tests, it missed measured formation enthalpies by 0.06 eV per atom and volumes by 1.7% on average. Its competing phases and elements may have used any of our builds. Put on one zero, their energies agreed within 0.13 meV per atom in nine of ten, but about one magnetic run in fifty ended in another state."}}, "run_times": {"relaxation_and_ground_state": ["The learned potential PET-MAD, first guess at the structure, which DFT may not use (12 atoms): 11 s on 4 vCPUs (AMD EPYC).", "r²SCAN+rVV10 single point, 2 runs (12 atoms): 10 s (15 k-points) and 19 s (24 k-points, spin-polarised) on 4 vCPUs (Intel Xeon).", "r²SCAN+rVV10 relaxation, 2 runs (12 atoms): 8 s (24 k-points, 6 steps) and 15 s (96 k-points, 2 steps) on 16 vCPUs.", "r²SCAN+rVV10 single point with band energies (12 atoms, 24 k-points, bands at 74 k-points): 13 s on 16 vCPUs (Intel Xeon).", "r²SCAN+rVV10 single point with band energies (12 atoms, 24 k-points, bands at 5 k-points): 22 s on 4 vCPUs (Intel Xeon).", "r²SCAN+rVV10+SOC single point with band energies, 2 runs (12 atoms, 15 k-points): 10 s (bands at 10 k-points) and 20 s (with a search for the band edges over many further k-points) on 16 vCPUs (Intel Xeon).", "Together these used 22 vCPU-minutes."]}}